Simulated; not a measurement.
{"subject": "Diffusion of one Ru adatom on W(110) under 3% of biaxial tension", "series": ["Adatoms on W(110) under 3% of biaxial tension, in which the adatom changes", "Ru adatoms on W(110), under strain, in which the biaxial strain changes"], "substrate": "The cell has W₆₄ and one adatom, in 11.28 × 11.28 Å at 109°, and is 22.2 Å high. It was cut from the bcc crystal (a = 3.162 Å in r²SCAN+rVV10), with close-packed rows along x, and its lowest 32 atoms are held. The clean slab was relaxed in each semilocal method, also from one random shake, which found nothing lower by over 0.02 eV. No other reconstruction was tried, whatever the real face does.", "method": {"r²SCAN+rVV10": "Plane-wave PAW in the DFT code, with a cutoff of 450 eV (the middle of a smooth one), 3 × 3 k-points centred on Γ, Gaussian smearing of 0.15 eV extrapolated to zero, and a dipole correction. Sites and saddles were run without spin, unless a test of each found a lower magnetic state. Each site and saddle is converged to 0.03 eV/Å on DFT's own forces, and each saddle's DFT curvature along its path is negative or nearly zero, unless a doubt says otherwise. Forces had an SCF tolerance of 1e-6 eV an atom, which is looser than the default. Each energy had the default, and the program's search for lower electronic states.", "PBEsol": "Converged in the same way at its own lattice constant (-0.2%), with a cutoff of 420 eV. Its points began at r²SCAN+rVV10's, and it had no search of its own for other sites or paths.", "RPBE": "Converged in the same way at its own lattice constant (+1.1%), with a cutoff of 420 eV. Its points began at r²SCAN+rVV10's, and it had no search of its own for other sites or paths.", "search": "The learned potential PET-MAD-S v1.6.0 and then PET-OMAD-S v1.0.0, corrected to this case's 9 r²SCAN+rVV10 points, proposed the structures. From 6 unlike places it found 1 site and traced 2 paths between sites, and 1 exchange with one surface atom, of which DFT followed the lowest if it came within about 0.6 eV of the hops. Every energy here is DFT's, but which sites a saddle joins, and the stability of each point in other directions, rest on that corrected potential. An exchange that DFT didn't follow can still end far below the adatom's lowest site.", "left_out": "The energies have no zero-point or thermal part, and no spin–orbit coupling. The cell is neutral, and the surface has no defects but those named."}, "known_errors": ["No measurement on a strained, capped, alloyed or partly covered metal was compared. Against 87 measured barriers on flat faces, mostly of metals, r²SCAN+rVV10's median error is 26% (0.08 eV), more often too high than too low, which misses our mark of 20%. Between cases that share an adatom or a substrate and differ by over 0.1 eV, it has the right order in 169 of 186 pairs, with a mean error of 47% of the mean difference. The measurements have errors too, and those of different laboratories sometimes differ severalfold. On the 67 that all three have, the median errors are 25% in r²SCAN+rVV10, 26% in PBEsol and 19% in RPBE.", "Against 26 measured adsorption energies of metal atoms, nearly all on metals, r²SCAN+rVV10's median error is 26% (0.53 eV; always guessing the measured median gives 15%), and it binds too strongly in 21. That misses our mark of 10%.", "A harder search from other starts, begun on another potential, was made for 24 random cases of this sort. It changed none of 31 barriers by over 0.03 eV, and 2 more had a value in only one of the searches. Rearranged structures are only met by chance, and it met one over 0.1 eV below the usual search's lowest in 1 of those cases. In one its lowest site was 1.6 eV (20%) higher.", "In 15 random cases on flat metals, two more layers with a finer k-mesh and more vacuum changed barriers by a mean of 0.01 eV (2% of their mean size) and at most 0.03 eV, and adsorption energies by a mean of 0.04 eV (1% or less of their mean size) and at most 0.14 eV. In 1 case the larger cell gave no barrier. In one more the two cells' lowest sites were unlike structures, 2.8 eV apart.", "In 11 random cases on flat metals, a wider cell changed barriers by a mean of 0.01 eV (3% of their mean size) and at most 0.07 eV, and adsorption energies by a mean of 0.04 eV (1% of their mean size) and at most 0.11 eV. In one more the two cells' lowest sites were unlike structures, 1.1 eV apart."], "meanings": "An adsorption energy is from the clean slab and the free atom, and is negative where the atom binds. A barrier for hopping is the highest saddle on the lowest route that was found from the adatom's lowest site to a copy of it, less that site's energy. A structure counts as rearranged, and not as a site, if an atom of the slab has left its place, or if the adatom lies over 2 Å below where it would touch the slab from above (by covalent radii).", "energies_eV": {"barrier for hopping, in the easiest direction": {"r²SCAN+rVV10": 0.857, "PBEsol": 0.862, "RPBE": 0.794}, "adsorption energy": {"r²SCAN+rVV10": -6.751, "PBEsol": -7.696, "RPBE": -6.266}}, "agreement_between_methods": ["The barrier for hopping spans 0.068 eV among these 3 methods, or 8% of their mean size.", "The adsorption energy spans 1.430 eV among these 3 methods, or 21% of their mean size.", "They agree on the sign of each energy that more than one of them gives."], "rates_per_second": {"about": "At 25, 100, 250 and 400 °C, for crossing one copy of that saddle from the site that its barrier counts from, by transition-state theory with no tunnelling or recrossing. Every method takes r²SCAN+rVV10's prefactors, which treat the adatom alone, on a held slab, as a quantum harmonic oscillator. The prefactors haven't been checked against measurements, and an error of 0.1 eV in a barrier changes a rate 49-fold at 25 °C and 5.6-fold at 400 °C.", "hopping, in the easiest direction": {"prefactor": "1.5e12, 1.5e12, 1.5e12, 1.5e12 (from vibrations of 1.6, 4.0 and 6.9 THz at the site, and 4.1 and 7.1 THz across the saddle)", "r²SCAN+rVV10": "4.9e-3, 4.0e0, 8.4e3, 5.8e5", "PBEsol": "4.1e-3, 3.4e0, 7.5e3, 5.3e5", "RPBE": "5.7e-2, 2.8e1, 3.4e4, 1.7e6", "fastest_over_slowest": "14, 8.3, 4.5, 3.2"}}, "routes_in_r²SCAN+rVV10": {"barrier for hopping, in the easiest direction": "Routes of this height span the whole plane. On the corrected potential one of them has 1 move, of 2.8 Å, and advances by (-0.9, 2.7) Å."}, "sites_and_saddles_in_r²SCAN+rVV10": {"lowest site": {"place": "a long bridge (the lattice's own site)", "nearest_neighbours_A": "2 W at 2.40, 2 W at 2.82", "height_over_the_clean_slab's_outermost_atom_A": 1.75, "most_displaced_atom_of_the_slab": "W, by 0.08 Å", "adatom's_Bader_charge_e": -0.68, "adatom's_Hirshfeld_moment_muB": 0.0, "change_in_the_work_function_eV": -0.32, "atoms_around_the_adatom_A": "Ru 0.00 0.00 0.00; W 0.97 1.38 -1.71; W -0.97 -1.38 -1.71; W 1.85 -1.31 -1.68; W -1.85 1.31 -1.68; W 0.00 0.00 -3.85"}, "saddle of the hop": {"energy_over_the_lowest_site_eV": 0.857, "place": "a short bridge", "nearest_neighbours_A": "2 W at 2.34", "height_over_the_clean_slab's_outermost_atom_A": 1.81, "most_displaced_atom_of_the_slab": "W, by 0.11 Å", "adatom's_Bader_charge_e": -0.58, "adatom's_Hirshfeld_moment_muB": 0.0, "change_in_the_work_function_eV": -0.26, "adatom's_rough_share_of_the_motion_along_the_path": 0.95, "atoms_around_the_adatom_A": "Ru 0.00 0.00 0.00; W -1.51 -0.02 -1.79; W 1.51 0.02 -1.79; W 0.46 2.62 -1.75; W -0.47 -2.62 -1.75; W 2.37 -2.65 -1.79; W -2.37 2.65 -1.79; W 0.45 -1.33 -3.90; W -0.45 1.33 -3.90"}}, "clean_surface": {"work_function_eV": {"r²SCAN+rVV10": 4.85, "PBEsol": 4.8, "RPBE": 4.55}, "top_layer's_d_band_centre_from_the_Fermi_level_eV": {"r²SCAN+rVV10": {"W": 0.07}}}, "free_atom": {"moment_muB": {"r²SCAN+rVV10": 4.0, "PBEsol": 4.0, "RPBE": 4.0}}, "run_times": ["r²SCAN+rVV10 relaxation of a bulk metal in the DFT code (1 atoms): 9 s on 8 vCPUs (AMD EPYC).", "r²SCAN+rVV10 relaxation of a clean slab (64 atoms): 387 s on 16 vCPUs (AMD EPYC).", "search for sites and paths on the learned potential PET-MAD-S v1.6.0 (65 atoms): 309 s on 8 vCPUs (AMD EPYC).", "r²SCAN+rVV10 single points that steer the search in the DFT code, 2 runs (65 atoms): 89 to 366 s each on 16 vCPUs (AMD EPYC).", "search for sites and paths on the learned potential PET-OMAD-S v1.0.0, corrected to the DFT points so far, 3 runs (65 atoms): 74 to 148 s each on 8 vCPUs (AMD EPYC).", "r²SCAN+rVV10 points that settle a minimum, and its search for lower states, in the DFT code (65 atoms): 1,482 s on 16 vCPUs (Intel Xeon).", "r²SCAN+rVV10 points that settle a saddle, and its search for lower states, in the DFT code (65 atoms): 535 s on 16 vCPUs (AMD EPYC).", "r²SCAN+rVV10 single point of a clean slab, with the search for lower states, in the DFT code (64 atoms): 811 s on 16 vCPUs (Intel Xeon).", "r²SCAN+rVV10 states of a free atom in the DFT code (1 atoms): 40 s on 8 vCPUs (AMD EPYC).", "r²SCAN+rVV10 single points for the adatom's vibrations in the DFT code, 2 runs (65 atoms): 189 to 639 s each on 16 vCPUs (AMD EPYC, Intel Xeon).", "PBEsol relaxation of a bulk metal in the DFT code (1 atoms): 8 s on 8 vCPUs (AMD EPYC).", "PBEsol relaxation of a clean slab, 2 runs (64 atoms): 20 to 214 s each on 16 vCPUs (AMD EPYC).", "PBEsol single point of a clean slab, with the search for lower states, in the DFT code (64 atoms): 203 s on 16 vCPUs (AMD EPYC).", "PBEsol states of a free atom in the DFT code (1 atoms): 14 s on 8 vCPUs (AMD EPYC).", "PBEsol points that settle a minimum, and its search for lower states, in the DFT code (65 atoms): 497 s on 16 vCPUs (Intel Xeon Platinum 8488C).", "PBEsol points that settle a saddle, and its search for lower states, in the DFT code (65 atoms): 647 s on 16 vCPUs (AMD EPYC 9755).", "RPBE relaxation of a bulk metal in the DFT code (1 atoms): 7 s on 8 vCPUs (AMD EPYC).", "RPBE relaxation of a clean slab, 2 runs (64 atoms): 21 to 214 s each on 16 vCPUs (AMD EPYC).", "RPBE single point of a clean slab, with the search for lower states, in the DFT code (64 atoms): 213 s on 16 vCPUs (AMD EPYC).", "RPBE states of a free atom in the DFT code (1 atoms): 16 s on 8 vCPUs (AMD EPYC).", "RPBE points that settle a minimum, and its search for lower states, in the DFT code (65 atoms): 266 s on 16 vCPUs (AMD EPYC).", "RPBE points that settle a saddle, and its search for lower states, in the DFT code (65 atoms): 592 s on 16 vCPUs (AMD EPYC 9755)."]}